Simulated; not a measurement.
{"film": "amorphous In–Ga oxide (In:Ga = 1:5)", "defect": "an oxygen vacancy", "method": "Plane-wave PAW DFT in VASP 6.6.1, with the potentials In_d, Ga_d_GW, Zn, O and H, at 450 eV, in a periodic amorphous cell of about 72 metal atoms, made self-consistent at the one k-point (¼, ¼, ¼). Each run begins with a rough one in PBEsol, which in a charged cell gives a BRMIX warning, as it starts from neutral atoms. Every run is a single point at a structure that r²SCAN relaxed in our DFT code, in a cell that a learned potential had quenched. A defect's structure is a minimum from a search about one site. It needn't be the lowest there, nor its charge the stable one. The cell has one defect for about 100 O, and a uniform background cancels any charge. Its O are matched to the perfect film's by the least movement, which also names any vacant site, and a distance from the defect is from the nearest of that site and its H. r²SCAN and LAK are meta-GGAs, and HSE06 is a screened hybrid. A quadrupole coupling, as NMR sees it, is C_Q = eQV_zz/h, where V_zz is the largest principal value in size of the electric field gradient at the nucleus, with the atoms at rest and no spin. η is that tensor's asymmetry, from 0 to 1, and near 1 the sign of C_Q means little. Q is 2.85783 for ²H, −25.58 for ¹⁷O, 772 for ¹¹⁵In, 107 for ⁷¹Ga and 122 for ⁶⁷Zn, in mb (Pyykkö, Mol. Phys. 116, 1328, 2018), the last good to 8%. The cores are frozen, so their polarisation is left out. The atoms described are any H, any hydroxyl's O, the nearest metal to any H on metal and, where electrons are trapped, the nearby metal or pair of metals whose spheres gain most s electrons in r²SCAN. Beside an H, those must also match the metals that hold the electrons in our DFT code. If that leaves no O or no metal, the most changed one is added, which is that within 4 Å whose 1s level the defect moves most, up or down. In, Ga and Zn count as bonded to O within 2.65, 2.35 and 2.5 Å, and to H within 2.45, 2.2 and 2.25, and H to O within 1.3.", "film's_making": "The film is modelled by 8 cubic, periodic and stoichiometric cells of 180 atoms, with no surface and no hydrogen of their own. A learned potential cooled each from a melt, at 10 K/ps from 1,900 to 700 K, at no pressure. r²SCAN relaxed the cells to zero pressure, though a cube keeps a shear stress of about 1 GPa, and aged them: it put a vacancy (neutral, and +2) or a proton at each O, or a hydride beside each metal atom, relaxed, undid that and relaxed again, and kept any form that was over 0.04 eV lower with no O–O or metal–metal bond. A wider search can still find lower ones. A sputtered or ALD film isn't made so, and its structure may differ.", "known_errors": "Against PySCF's r²SCAN with all electrons in 11 small molecules, the gradients at In, Ga and Zn were on average 10 to 12% too small with the usual potentials, and 2 to 4% with semicore ones, which free the next s and p shells. With either they were about 4% too small at O, and 3% too large at H. In four cells of amorphous InGaZnO₄, semicore potentials raised In's by 10%, Ga's by 9% and Zn's by 4%. No value here is corrected for that. In five defects' cells with the usual potentials, a cutoff of 600 eV or four k-points moved an element's in r²SCAN by under 1% on average. No larger cell was tried, and no second code has repeated a film.", "lab_check": "Against seven measured couplings of Zn, Ga and O in crystalline oxides and hydroxides, r²SCAN's median miss was 20%, which misses our bar of 15%, LAK's 20% and HSE06's 18%. r²SCAN's were 20 to 26% too small at three Ga, 43% at the one Zn, and up to 17% too large at three O. With semicore potentials, which we tried afterwards, its median miss was 18%. We found none at In or H, or in a film.", "series": "Quadrupole couplings: oxygen vacancies in amorphous In–Ga oxide (In:Ga = 1:5)", "cell": {"name": "cell 8, site 131", "atoms_with_no_defect": "In12 Ga60 O108", "side_Å": 12.98, "film's_density_g/cm³": 5.5}, "charge": "+2", "metals_about_the_vacant_site_in_the_perfect_film": "Ga3", "atoms_within_4_Å_of_the_defect_or_described_below,_by_their_numbers_in_this_cell,_xyz_in_Å": "the vacant site: 0.00 0.00 0.00; Ga 48: 0.78 1.45 0.69; O 145: 1.27 0.88 -1.05; Ga 55: 0.18 -0.60 -1.78; O 98: -2.05 -0.44 0.69; O 170: 0.90 0.23 2.01; O 117: 0.82 -2.26 -1.19; O 96: -0.37 2.80 0.18; O 100: -1.56 -1.21 -2.06; O 73: 2.07 -2.16 1.27; Ga 68: -2.99 -1.12 -0.85; O 85: -1.94 1.93 -2.10; Ga 37: -2.83 0.68 1.95; O 142: 1.03 -0.34 -3.37; Ga 70: 2.73 -0.64 2.32; In 10: -2.16 -2.33 1.82; Ga 12: 2.59 -2.56 -0.55; O 84: 0.96 2.87 2.24; O 87: -0.61 -3.62 0.87; Ga 50: -0.38 -3.65 -0.95; Ga 40: -1.13 3.42 -1.42; Ga 27: 2.76 1.55 -2.22; Ga 42: 0.83 -3.27 2.03; O 165: 3.41 -1.27 -1.64", "about_this_form": ["A wider search in r²SCAN has since found a lower form at this site and charge.", "The film doesn't go back once this defect is undone, so its changes include a lasting rearrangement."], "nuclei": [{"nucleus": "¹⁷O of atom 145", "is": "the most changed O within 4 Å", "neighbours_(and_how_many_O_each_metal_has)": "Ga at 1.90 Å (4 O), Ga at 1.98 Å (4 O), Ga at 2.01 Å (4 O)", "from_the_defect_Å": 1.87, "in_the_perfect_film": "Ga at 1.81 Å (4 O), Ga at 1.82 Å (4 O)", "moved_from_there_Å": 0.89, "in_the_perfect_film_in_r²SCAN": {"C_Q_MHz": -5.01, "η": 0.93}, "C_Q_MHz": {"r²SCAN": 7.53, "LAK": 7.16, "HSE06": 7.73}, "η": {"r²SCAN": 0.34, "LAK": 0.36, "HSE06": 0.33}}, {"nucleus": "⁷¹Ga of atom 48", "is": "the most changed metal within 4 Å", "neighbours": "O at 1.80, 1.84, 1.90 and 2.11 Å; nearest metal Ga at 2.96 Å", "from_the_defect_Å": 1.79, "in_the_perfect_film": "O at 1.79, 1.82, 1.85 and 1.87 Å; nearest metal Ga at 2.93 Å", "moved_from_there_Å": 0.39, "in_the_perfect_film_in_r²SCAN": {"C_Q_MHz": -26.8, "η": 0.74}, "C_Q_MHz": {"r²SCAN": 47.3, "LAK": 47.4, "HSE06": 49.0}, "η": {"r²SCAN": 0.7, "LAK": 0.69, "HSE06": 0.71}}], "other_atoms_within_4_Å": {"columns": "the atom (and its neighbours), its distance from the defect in Å, C_Q in MHz in the perfect film in r²SCAN, the same here in r²SCAN, LAK and HSE06, and η here in r²SCAN", "rows": ["Ga 55 (4 O) 1.89 -11.6 -17.9 -17.9 -18.7 0.72", "O 98 (InGa2) 2.21 -4.78 -3.11 -2.90 -3.24 0.97", "O 170 (InGa2) 2.21 5.32 5.69 5.42 5.82 0.64", "O 117 (Ga3) 2.68 5.33 6.15 5.74 6.37 0.32", "O 96 (Ga3) 2.83 5.05 4.74 4.33 5.00 0.57", "O 100 (Ga3) 2.86 5.70 5.86 5.58 6.04 0.66", "O 73 (Ga3) 3.25 5.28 7.40 7.02 7.57 0.28", "Ga 68 (5 O) 3.30 13.5 12.0 12.2 12.3 0.90", "O 85 (In2Ga, was InGa2) 3.45 5.42 -3.49 -3.32 -3.57 0.83", "Ga 37 (4 O) 3.50 33.9 26.3 26.1 27.2 0.40", "O 142 (Ga3) 3.54 6.41 5.01 4.66 5.19 0.17", "Ga 70 (5 O, was 4 O) 3.64 29.1 11.9 11.9 12.2 0.54", "In 10 (6 O, was 5 O) 3.66 252 160 159 169 0.64", "Ga 12 (5 O) 3.69 -13.1 21.8 21.8 22.2 0.32", "O 84 (InGa3, was In2Ga) 3.77 4.20 -3.56 -3.35 -3.64 0.43", "O 87 (InGa2) 3.77 -5.40 4.00 -3.79 4.23 0.98", "Ga 50 (4 O) 3.79 20.3 24.0 24.0 24.6 0.70", "Ga 40 (4 O) 3.87 -19.3 -24.0 -24.0 -25.4 0.47", "Ga 27 (4 O) 3.87 15.2 -9.0 -9.0 -9.2 0.83", "Ga 42 (5 O, was 4 O) 3.93 17.2 21.6 21.8 22.3 0.52", "O 165 (InGa2) 3.99 5.98 5.44 5.12 5.64 0.53"]}, "run_times": ["r²SCAN ground state, with core levels and field gradients, in VASP, 2 runs (179 to 180 atoms): 573 to 735 s each on 16 vCPUs (Intel Xeon).", "LAK ground state, with core levels and field gradients, in VASP (179 atoms): 845 s on 16 vCPUs (AMD EPYC).", "HSE06 ground state, with core levels and field gradients, in VASP (179 atoms): 4,336 s on 16 vCPUs (AMD EPYC)."]}